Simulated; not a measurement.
{"formula": "Ti4Nb3", "space_group": "I4/mmm", "property": "orbital make-up of the electronic states", "method": {"name": "r²SCAN, with Löwdin's projections of the states", "program": "our DFT code", "known_error": "In our tests on 61 crystals, our DFT code and VASP agreed within 0.05 eV on a centre and 1 point on a share nine times in ten, but another choice of orbitals often changes a share by 10 to 60% of itself, and typically moves a centre by 0.1 eV, or by 0.3 for an early metal's d and 0.7 for a metal's p."}, "notes": ["Our DFT code projects the states on free atoms' orbitals, made orthogonal by Löwdin's method, and our own script averages over energy, so counts and shares are approximate.", "A shell's centre is the mean energy of the middle 80% of its filled states, over all its element's atoms, and its marks are the means around their 10% and 90% points. Its count includes its share of the bonds, so a formally empty shell has one too.", "Energies are from the Fermi level, and states are counted down to −17 eV. A shell may have gaps between its marks, so its centre is a mean and needn't be a level. Weight in a distant band can pull a mark far out, and the centre too.", "Densities of states are of both spins, and are converged to about 5%, except beside narrow peaks and in dips. Those at the Fermi level are averaged over about 0.1 eV, so beside a steep edge they take in its tail.", "The rest of the states lies in shells that aren't named, such as most elements' outer s, or in no orbital, as between the atoms. Most metals' empty p shells aren't projected on, so their neighbours' counts and shares take in part of that weight.", "The remaining notes are on the crystal's structure and ground state.", "r²SCAN can give a metal moments that are too large, or that the real one lacks, and can choose the wrong order."], "caution": "The crystal's structure or ground state is in some doubt; see the notes after the results.", "structure": {"cell": {"a": 3.291, "c": 22.861}, "sites": [["Ti", "4e", 0, 0, 0.1444], ["Ti", "4e", 0, 0, 0.4311], ["Nb", "2a", 0, 0, 0], ["Nb", "4e", 0, 0, 0.2838]], "relaxed_in": "r²SCAN", "starting_structure": "a calculated one from the Alexandria database"}, "values": {"filled_shells": {"Ti 3d": {"electrons_per_atom": 2.8, "centre_eV": -1.11, "lower_mark_eV": -2.6, "upper_mark_eV": -0.2}, "Nb 4d": {"electrons_per_atom": 4.5, "centre_eV": -1.6, "lower_mark_eV": -3.1, "upper_mark_eV": -0.4}}, "states_at_the_fermi_level_per_eV_per_atom": 1.21, "mean_states_per_eV_per_atom_in_ranges_from_the_fermi_level": {"−1.5 to 0 eV": 1.5, "−0.3 to 0 eV": 1.38, "0 to 0.3 eV": 1.12, "0 to 1.5 eV": 0.98}, "shares_at_the_fermi_level_percent": {"Ti 3d": 51, "Nb 4d": 32, "the rest": 17}, "states_at_the_fermi_level_per_eV_per_atom_of_its_element": {"Ti 3d": 1.07, "Nb 4d": 0.91}}, "ground_state": {"method": "r²SCAN", "program": "our DFT code", "energy_above_hull_meV_per_atom": 48, "magnetic_order": "antiferromagnetic"}, "notes_on_the_results": {"notes": ["Within 1.5 eV of the Fermi level the density of states, per eV and atom and averaged over about 0.1 eV, is highest (1.89) at −0.50 eV. It stays above half of that from −1.33 to +0.97 eV. Within 1.5 eV of the Fermi level it is lowest (0.43) at +1.30 eV.", "The remaining notes are on the crystal's structure and ground state.", "In its magnetic order, a distortion strains the crystal by up to 0.2%, which is averaged out in the structure that is given."]}, "run_times": {"this_property": ["Our DFT code, r²SCAN single point with density of states (14 atoms, 8×8×8 k-mesh, 3,150-point k-mesh for the density of states, spin-polarised): 4.1 min on 16 vCPUs (Intel Xeon)."]}}